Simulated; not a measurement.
{"series": "Ions by the loss of OMe from HfCp₄₋ₙ(OMe)ₙ, in the gas", "what_changes": "the number of Cp ligands that OMe replaces, n", "about": "These values are gathered from the members' own records, and the series may have further members that aren't given here. A pair of members is compared in the methods that have both. The methods disagree on it if two put it in opposite orders, each by more than any stated margin, and it's otherwise too close to tell if one is within that margin. Signs are counted likewise. A percentage is null where the mean size is within the margin. Agreement between methods doesn't show that they're right.", "quantities": [{"quantity": "the threshold at 0 K of dissociative attachment, with the electron on what is lost, in eV", "methods_and_checks": ["A threshold is the least energy that an electron has to bring for the parts at rest, with no barrier or resonance calculated, and a negative one means that the step gives out energy. Single points in PySCF, in a triple-zeta basis with diffuse functions (quadruple zeta for CCSD(T)), on ωB97X-D3(BJ) structures, with a shared spin–orbit shift and, unless the value is vertical, zero-point energy. A member may never have been made. Each ion has the lowest form that any start reached. Other isomers weren't searched for, and may lie lower. Thresholds of attachment aren't checked against measurements."], "members": [{"member": "e⁻ + HfCp2(OMe)2 → HfCp2(OMe) + OCH3⁻", "ωB97M-V": 2.85, "PBE0-D3(BJ)": 2.7, "r²SCAN-D4": 2.72, "B2GP-PLYP-D3(BJ)": 2.91}, {"member": "e⁻ + HfCp(OMe)3 → HfCp(OMe)2 + OCH3⁻", "ωB97M-V": 3.39, "PBE0-D3(BJ)": 3.27, "r²SCAN-D4": 3.26, "B2GP-PLYP-D3(BJ)": 3.44}, {"member": "e⁻ + Hf(OMe)4 → Hf(OMe)3 + OCH3⁻", "ωB97M-V": 3.62, "PBE0-D3(BJ)": 3.5, "r²SCAN-D4": 3.46, "B2GP-PLYP-D3(BJ)": 3.66, "CCSD(T)": 3.62}], "agreement": {"margin": 0.05, "all methods": {"on_each_member's_sign": {"agree": 3, "disagree": 0}, "on_each_pair's_order": {"agree": 3, "disagree": 0}}, "PBE0-D3(BJ) against ωB97M-V": {"on_each_member's_sign": {"agree": 3, "disagree": 0}, "on_each_pair's_order": {"agree": 3, "disagree": 0}, "mean_difference": -0.13, "mean_absolute_difference_as_percent_of_the_mean_size": 4.0, "mean_absolute_difference_in_changes_between_members_as_percent_of_their_mean_size": 3.9}, "r²SCAN-D4 against ωB97M-V": {"on_each_member's_sign": {"agree": 3, "disagree": 0}, "on_each_pair's_order": {"agree": 3, "disagree": 0}, "mean_difference": -0.14, "mean_absolute_difference_as_percent_of_the_mean_size": 4.3, "mean_absolute_difference_in_changes_between_members_as_percent_of_their_mean_size": 3.9}, "B2GP-PLYP-D3(BJ) against ωB97M-V": {"on_each_member's_sign": {"agree": 3, "disagree": 0}, "on_each_pair's_order": {"agree": 3, "disagree": 0}, "mean_difference": 0.05, "mean_absolute_difference_as_percent_of_the_mean_size": 1.5, "mean_absolute_difference_in_changes_between_members_as_percent_of_their_mean_size": 2.6}}}, {"quantity": "the threshold at 0 K of dissociative ionisation, in eV", "methods_and_checks": ["A threshold is the least energy that an electron has to bring for the parts at rest, with no barrier or resonance calculated, and a negative one means that the step gives out energy. Single points in PySCF, in a triple-zeta basis with diffuse functions (quadruple zeta for CCSD(T)), on ωB97X-D3(BJ) structures, with a shared spin–orbit shift and, unless the value is vertical, zero-point energy. A member may never have been made. Each ion has the lowest form that any start reached. Other isomers weren't searched for, and may lie lower. The check that follows covers only the members that are marked as within it. On 16 measured thresholds of dissociative ionisation (of halomethanes, three hydrides and three carbonyls), ωB97M-V is off by a mean of 0.25 eV (2.1%), which passes the limit of 3% that was set beforehand, as do its trends."], "members": [{"member": "e⁻ + HfCp2(OMe)2 → HfCp2(OMe)⁺ + OCH3 + 2 e⁻", "ωB97M-V": 9.7, "PBE0-D3(BJ)": 9.5, "r²SCAN-D4": 9.63, "B2GP-PLYP-D3(BJ)": 9.77}, {"member": "e⁻ + HfCp(OMe)3 → HfCp(OMe)2⁺ + OCH3 + 2 e⁻", "ωB97M-V": 10.44, "PBE0-D3(BJ)": 10.29, "r²SCAN-D4": 10.37, "B2GP-PLYP-D3(BJ)": 10.51}, {"member": "e⁻ + Hf(OMe)4 → Hf(OMe)3⁺ + OCH3 + 2 e⁻", "ωB97M-V": 11.02, "PBE0-D3(BJ)": 10.84, "r²SCAN-D4": 10.84, "B2GP-PLYP-D3(BJ)": 11.06, "CCSD(T)": 11.12}], "agreement": {"margin": 0.05, "all methods": {"on_each_member's_sign": {"agree": 3, "disagree": 0}, "on_each_pair's_order": {"agree": 3, "disagree": 0}}, "PBE0-D3(BJ) against ωB97M-V": {"on_each_member's_sign": {"agree": 3, "disagree": 0}, "on_each_pair's_order": {"agree": 3, "disagree": 0}, "mean_difference": -0.177, "mean_absolute_difference_as_percent_of_the_mean_size": 1.7, "mean_absolute_difference_in_changes_between_members_as_percent_of_their_mean_size": 3.8}, "r²SCAN-D4 against ωB97M-V": {"on_each_member's_sign": {"agree": 3, "disagree": 0}, "on_each_pair's_order": {"agree": 3, "disagree": 0}, "mean_difference": -0.107, "mean_absolute_difference_as_percent_of_the_mean_size": 1.0, "mean_absolute_difference_in_changes_between_members_as_percent_of_their_mean_size": 8.3}, "B2GP-PLYP-D3(BJ) against ωB97M-V": {"on_each_member's_sign": {"agree": 3, "disagree": 0}, "on_each_pair's_order": {"agree": 3, "disagree": 0}, "mean_difference": 0.06, "mean_absolute_difference_as_percent_of_the_mean_size": 0.6, "mean_absolute_difference_in_changes_between_members_as_percent_of_their_mean_size": 2.3}}}, {"quantity": "the threshold at 0 K of dissociative attachment, with the electron on what remains, in eV", "methods_and_checks": ["A threshold is the least energy that an electron has to bring for the parts at rest, with no barrier or resonance calculated, and a negative one means that the step gives out energy. Single points in PySCF, in a triple-zeta basis with diffuse functions (quadruple zeta for CCSD(T)), on ωB97X-D3(BJ) structures, with a shared spin–orbit shift and, unless the value is vertical, zero-point energy. A member may never have been made. Each ion has the lowest form that any start reached. Other isomers weren't searched for, and may lie lower. Thresholds of attachment aren't checked against measurements."], "members": [{"member": "e⁻ + HfCp2(OMe)2 → HfCp2(OMe)⁻ + OCH3", "ωB97M-V": 4.36, "PBE0-D3(BJ)": 4.09, "r²SCAN-D4": 4.08, "B2GP-PLYP-D3(BJ)": 4.33}, {"member": "e⁻ + HfCp(OMe)3 → HfCp(OMe)2⁻ + OCH3", "ωB97M-V": 4.86, "PBE0-D3(BJ)": 4.64, "r²SCAN-D4": 4.65, "B2GP-PLYP-D3(BJ)": 4.83}, {"member": "e⁻ + Hf(OMe)4 → Hf(OMe)3⁻ + OCH3", "ωB97M-V": 4.75, "PBE0-D3(BJ)": 4.59, "r²SCAN-D4": 4.63, "B2GP-PLYP-D3(BJ)": 4.79, "CCSD(T)": 4.68}], "agreement": {"margin": 0.05, "all methods": {"on_each_member's_sign": {"agree": 3, "disagree": 0}, "on_each_pair's_order": {"agree": 2, "disagree": 0, "too_close_to_tell": 1}}, "PBE0-D3(BJ) against ωB97M-V": {"on_each_member's_sign": {"agree": 3, "disagree": 0}, "on_each_pair's_order": {"agree": 2, "disagree": 0, "too_close_to_tell": 1}, "mean_difference": -0.217, "mean_absolute_difference_as_percent_of_the_mean_size": 4.7, "mean_absolute_difference_in_changes_between_members_as_percent_of_their_mean_size": 22.0}, "r²SCAN-D4 against ωB97M-V": {"on_each_member's_sign": {"agree": 3, "disagree": 0}, "on_each_pair's_order": {"agree": 2, "disagree": 0, "too_close_to_tell": 1}, "mean_difference": -0.203, "mean_absolute_difference_as_percent_of_the_mean_size": 4.4, "mean_absolute_difference_in_changes_between_members_as_percent_of_their_mean_size": 32.0}, "B2GP-PLYP-D3(BJ) against ωB97M-V": {"on_each_member's_sign": {"agree": 3, "disagree": 0}, "on_each_pair's_order": {"agree": 2, "disagree": 0, "too_close_to_tell": 1}, "mean_difference": -0.00667, "mean_absolute_difference_as_percent_of_the_mean_size": 0.7, "mean_absolute_difference_in_changes_between_members_as_percent_of_their_mean_size": 14.0}}}]}